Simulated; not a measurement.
{"formula": "YBiRu2O7", "space_group": "Imma", "property": "Mössbauer parameters", "of": {"nucleus": "99Ru"}, "method": {"name": "r²SCAN", "program": "dft", "known_error": "In our tests its isomer shifts missed 11 measured ones by 0.06 mm/s on average, of a range of 1.9."}, "notes": ["The parameters are for atoms at rest. Velocities are for the γ ray of 89.4 keV. The coupling is eQVzz, for the excited level's tabulated quadrupole moment Q of +231 mb (Stone, IAEA, INDC(NDS)-0833, 2021). A site's number counts its element's sites in the structure's order.", "The hyperfine field rests on the calculated magnetic order, leaves out its orbital and dipolar parts, which can be as large, and isn't given as a value. In our tests on two oxides, with parallel spins, it was 0.9 and 2.9 times the measured one.", "The isomer shift is against Ru metal, from the density at the nucleus by a straight line that is fitted to the measured shifts of 11 sites. Four of those are complex ions, which we calculated in salts of our own choice. We haven't compared this nucleus's calculated couplings with measured ones.", "Spin–orbit coupling is left out, which can move the gradients at and beside Bi. In our tests it moved some heavy elements' by next to nothing, and Bi's in Bi₂Se₃ by over half.", "The gradients are those of the magnetic state, whose order, uneven filling of the orbitals or slight distortion can give a site a gradient or an asymmetry that the structure's symmetry forbids.", "The gradient at Ru depends on how its open d shell is filled, which spin–orbit coupling, left out here, can change. In our tests on four salts of Fe with nearly degenerate d orbitals, the splittings were mostly 1.6 to 3 times too large.", "The remaining notes are on the crystal's structure and ground state.", "The ground state's band edges weren't searched for again with spin–orbit coupling, so its gap with that may be too wide. The ground state's two gaps alone don't show whether spin–orbit coupling has inverted the bands.", "The magnetic orders were compared without spin–orbit coupling, which is strong on Ru, and can change which is lowest.", "r²SCAN can choose the wrong magnetic order, or give one to a crystal that really has none."], "caution": "The crystal's structure or ground state is in some doubt; see the notes after the results.", "structure": {"cell": {"a": 7.214, "b": 7.27, "c": 10.26}, "sites": [["Y", "4a", 0, 0, 0], ["Bi", "4c", 0.25, 0.25, 0.25], ["Ru", "4b", 0, 0, 0.5], ["Ru", "4d", 0.25, 0.25, 0.75], ["O", "4e", 0, 0.25, 0.1168], ["O", "4e", 0, 0.25, 0.4214], ["O", "4e", 0, 0.25, 0.8336], ["O", "16j", 0.2101, 0.0437, 0.6234]], "relaxed_in": "r²SCAN", "starting_structure": "a calculated one from the Materials Project"}, "values": {"sites": {"Ru1": {"isomer_shift_mm_per_s": -0.28, "quadrupole_coupling_mm_per_s": -1.15, "Vzz_1e21_V_per_m2": -14.8, "asymmetry": 0.25, "Vzz_axis": "at 58° to its shortest bond (to O)", "contact_hyperfine_field_T": null}, "Ru2": {"isomer_shift_mm_per_s": -0.28, "quadrupole_coupling_mm_per_s": -1.21, "Vzz_1e21_V_per_m2": -15.6, "asymmetry": 0.19, "Vzz_axis": "at 60° to its shortest bond (to O)", "contact_hyperfine_field_T": null}}, "mean_isomer_shift_mm_per_s": -0.28}, "ground_state": {"method": "r²SCAN", "program": "dft", "energy_above_hull_meV_per_atom": 7, "magnetic_order": "antiferromagnetic"}, "notes_on_the_results": {"notes": ["At Ru1 the calculation gives a contact hyperfine field of size 34.7 T.", "At Ru2 the calculation gives a contact hyperfine field of size 36.8 T.", "By Löwdin's projections, Ru1's d orbitals hold 6.20 electrons, and dxy + dx²−y² − (dxz + dyz)/2 − dz² is −0.60, with z along the axis of Vzz; Ru2's d orbitals hold 6.18 electrons, and dxy + dx²−y² − (dxz + dyz)/2 − dz² is −0.65, with z along the axis of Vzz. These counts move charge from anions to cations, so they compare only between sites with like neighbours, and to about 0.03 electron. A positive imbalance makes Vzz more positive, but uneven p orbitals, which aren't counted, often outweigh it.", "The remaining notes are on the crystal's structure and ground state.", "One compound that might be among its lowest competing phases, Bi₁₅Ru₁₆O₅₅ (from the Materials Project, space group Cm, with 172 atoms in its primitive cell), went uncalculated, so the energy above the hull may be too low.", "In its magnetic order, a distortion shifts atoms by up to 0.09 Å, which is averaged out in the structure that is given.", "Without a U, the gap in r²SCAN of a compound with moments on an open d shell can be several times too narrow."]}, "run_times": {"this_property": ["r²SCAN single point with electric field gradients (44 atoms, 192 k-points, spin-polarised): 4.5 min on 16 vCPUs (AMD EPYC).", "r²SCAN single point (44 atoms, 192 k-points, spin-polarised): 6.4 min on 16 vCPUs (AMD EPYC).", "Together these used 2.9 vCPU-hours."]}}